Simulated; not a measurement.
{"material": "amorphous SiO₂/largely crystalline HfO₂ with an oxide layer of 50% Rb and 50% Ta", "family": "dipole layers between amorphous silica and largely crystalline hafnia", "design": {"dopant": "Rb", "codopant": "Ta", "share": 50}, "added_cations_1e14_per_cm2": {"Rb": 3.63, "Ta": 3.63}, "method": "Learned potentials made this structure. NEP89 quenched the two films, and PET-MAD relaxed them, and then, with every mass set to 25 u, melted the middle of the stack at 5000 K, held it at 3200 K for 4.5 ps, cooled it to 1400 K in 9 ps and then to 100 K, and relaxed it. r²SCAN at 500 eV (PAW, Γ point, dipole correction) then relaxed it for up to 12 steps, towards 0.12 eV/Å. Atoms tagged 0 stayed where the potentials put them, and those tagged 2 moved as one body. The undoped stacks' and crystalline oxides' values were calculated beforehand in the DFT code, with the same PAW files. A threshold shift is the vacuum step of a blank, which is the same stack with a layer of HfO₂, less this stack's.", "check_against_measurements": "This method missed its check: for six elements, differences between mean shifts were 0.32 V off, where 0.25 was allowed and predicting no change gives 0.44. That supports a large change's direction, and not its size. The other quantities are unchecked. No measured shift was compared for Rb.", "limits": "There is no silicon channel, gate metal or fixed charge, and the layer was put at the interface by hand. The potentials have no explicit long-range electrostatics. PET-MAD's energies favour large dipoles more than r²SCAN's do, so it probably exaggerates differences between layers. The slab's free faces can set its gap. The melt's height is fixed by an assumed volume for each oxide, which the added thickness mostly repeats.", "note": "This is one small glass. Its step scatters from glass to glass by 0.6 to 1.2 V, depending on the layer, so only the mean of many is a prediction. A state's shares are as the DFT code divides it among the atoms, and another division would give other shares.", "zero_of_the_shifts": "The blank only adds HfO₂ to HfO₂, which should shift nothing, yet its vacuum step lies 0.26 ± 0.05 V from that of the stack with no layer, for an unknown cause. So the zero of these shifts is unsure by about that much, and those from the blank were mostly more negative than the measured ones.", "threshold_shift_of_all_cells_V": {"mean": -1.18, "standard_error": 0.084, "cells": 128, "mean_from_the_stack_with_no_layer": -0.916}, "r2SCAN": {"vacuum_step_hafnia_less_silica_eV": -1.395, "slab_gap_eV": 3.573, "highest_filled_state_shares": {"Si": 0.05, "O": 0.93, "Hf": 0.0, "Rb": 0.02, "Ta": 0.0}, "lowest_empty_state_shares": {"Si": 0.0, "O": 0.36, "Hf": 0.13, "Rb": 0.0, "Ta": 0.51}, "threshold_shift_V": -0.446, "largest_force_left_eV_per_angstrom": 0.108, "dopants": {"Rb": {"effective_coordination_number": 5.48, "oxygen_bond_angstrom": 2.953, "share_of_its_oxygens_on_Si": 0.53, "share_of_its_oxygens_on_Hf": 0.37}, "Ta": {"effective_coordination_number": 4.84, "oxygen_bond_angstrom": 1.934, "share_of_its_oxygens_on_Si": 0.11, "share_of_its_oxygens_on_Hf": 0.79}}, "Si_O_Si_bridges": 47, "oxygens_on_one_Si": 3, "O_O_bonds": 0}, "structure_from_the_learned_potentials": {"cell_angstrom": [10.5, 10.5, 30.0], "elements": "Si O O O O Si Si O O O Si O Si O O Si Si O Si Si O O O O O O O Si O O Si O O O O O O O Si O Si Si O O Si O Si O O O O Si O O O O Si O O O Si O O Si O O Si O O Si Si Si O O O O Hf O O Hf Hf O O O O O Hf O O O O O Hf O O O Hf O O O O O O Hf O O Hf Hf Hf O O O O O Hf O O Hf Hf Hf O O Hf O O Hf O O O O Hf Hf O O Hf O Hf O Hf Hf O Hf Hf O Rb O Rb Rb O O O Ta O O Ta O Ta O Rb Ta O O O O", "tags": "11111010010010001101010101001101001111001001101010010010000111100101101111211121121112111212112221221111212212122111111222222121212211222212222211111111111111111111", "positions_angstrom": [[7.36, 3.368, 13.485], [7.918, 9.22, 12.606], [4.978, 7.775, 12.292], [10.416, 9.536, 11.965], [7.12, 4.411, 12.277], [1.683, 9.349, 6.067], [9.111, 6.936, 9.728], [3.358, 4.165, 8.663], [4.925, 0.256, 5.825], [8.61, 8.394, 10.194], [9.61, 0.079, 6.251], [5.833, 0.377, 8.291], [3.169, 1.937, 11.582], [0.012, 7.313, 8.943], [5.95, 8.423, 5.495], [5.747, 9.278, 8.561], [8.024, 1.772, 10.123], [8.952, 3.04, 13.637], [7.364, 8.308, 6.339], [5.911, 1.141, 12.202], [2.105, 6.207, 7.91], [0.13, 4.293, 12.27], [8.967, 1.576, 6.073], [2.458, 3.324, 11.952], [4.511, 8.769, 7.616], [5.403, 8.69, 9.998], [7.072, 8.589, 7.923], [4.584, 9.181, 6.022], [8.709, 0.363, 10.512], [2.364, 0.578, 12.033], [1.116, 0.447, 8.372], [4.527, 1.944, 12.424], [8.209, 4.13, 6.764], [3.106, 8.949, 5.344], [7.148, 6.948, 13.089], [2.155, 5.956, 12.525], [6.525, 1.612, 10.752], [5.688, 10.105, 12.5], [8.014, 2.541, 6.995], [8.266, 6.064, 8.664], [8.866, 9.483, 11.339], [0.682, 6.831, 7.539], [0.907, 7.991, 6.46], [0.107, 1.577, 12.159], [6.331, 8.583, 13.007], [1.533, 2.036, 8.357], [9.784, 2.956, 12.224], [8.243, 2.182, 8.567], [1.461, 5.012, 10.16], [2.145, 10.183, 7.379], [6.48, 2.259, 6.588], [0.861, 0.294, 11.5], [10.131, 0.107, 7.809], [10.202, 5.732, 6.883], [6.816, 1.841, 13.373], [7.892, 6.78, 6.17], [8.597, 5.654, 7.114], [3.987, 2.076, 7.397], [8.492, 9.428, 5.932], [8.868, 6.11, 11.137], [1.61, 4.73, 11.766], [3.736, 6.51, 10.015], [8.818, 2.924, 10.932], [5.31, 1.259, 7.029], [0.48, 10.253, 5.373], [3.496, 1.88, 9.999], [3.064, 2.584, 8.595], [1.065, 0.039, 9.921], [6.256, 6.254, 10.661], [2.675, 5.5, 9.23], [4.987, 7.28, 10.741], [7.363, 5.956, 11.817], [0.44, 5.508, 17.413], [5.418, 6.528, 15.924], [1.959, 9.273, 22.842], [0.176, 0.127, 20.918], [7.155, 9.441, 19.255], [6.169, 8.808, 14.657], [8.958, 9.273, 22.841], [3.785, 9.32, 19.064], [2.11, 6.812, 20.573], [3.71, 8.947, 24.655], [3.766, 5.435, 21.021], [7.396, 7.174, 17.137], [0.219, 2.676, 20.848], [1.955, 1.301, 22.641], [0.237, 4.11, 19.372], [0.11, 5.45, 20.993], [2.215, 6.806, 15.589], [5.458, 4.022, 22.841], [7.292, 5.424, 20.977], [8.959, 4.025, 22.844], [5.481, 6.815, 20.531], [3.628, 0.142, 20.885], [3.708, 1.254, 24.595], [0.207, 6.506, 24.605], [3.71, 10.386, 23.124], [1.856, 2.827, 18.925], [7.209, 6.505, 24.6], [1.96, 4.025, 22.839], [0.404, 7.986, 20.351], [9.095, 0.196, 18.931], [1.84, 10.332, 18.951], [5.395, 1.546, 20.529], [0.211, 3.695, 24.654], [7.166, 7.969, 20.796], [5.458, 7.801, 24.231], [0.208, 10.388, 23.125], [7.157, 4.115, 19.307], [7.207, 3.696, 24.656], [7.263, 0.165, 20.919], [0.208, 8.949, 24.654], [8.956, 1.302, 22.644], [5.404, 0.165, 19.067], [3.762, 4.122, 19.286], [8.931, 5.618, 18.971], [8.875, 5.986, 15.603], [8.972, 1.59, 20.523], [8.904, 6.822, 20.605], [8.958, 7.802, 24.231], [8.96, 6.553, 22.647], [3.71, 6.505, 24.603], [5.458, 2.55, 24.23], [5.456, 1.3, 22.644], [0.208, 1.255, 24.597], [1.938, 1.464, 20.471], [7.207, 8.946, 24.655], [8.866, 8.208, 19.047], [5.456, 6.548, 22.647], [7.047, 9.71, 17.168], [8.958, 2.55, 24.23], [1.958, 7.802, 24.235], [7.185, 2.656, 20.756], [3.766, 8.008, 20.703], [0.209, 5.14, 23.132], [5.459, 9.272, 22.839], [3.709, 5.139, 23.129], [7.209, 1.254, 24.601], [9.407, 6.901, 17.376], [7.209, 5.137, 23.129], [1.957, 6.553, 22.65], [1.959, 2.55, 24.227], [7.21, 10.388, 23.127], [3.708, 3.696, 24.655], [8.834, 0.338, 15.332], [2.581, 7.61, 18.521], [0.095, 7.096, 13.652], [5.141, 1.639, 16.428], [5.46, 5.384, 19.157], [1.996, 5.287, 19.332], [3.446, 4.706, 17.274], [2.255, 6.162, 17.231], [6.641, 4.067, 14.732], [5.439, 2.889, 18.937], [7.062, 5.534, 15.956], [7.155, 4.3, 17.274], [0.086, 9.456, 19.1], [5.547, 8.128, 18.823], [4.015, 5.206, 14.041], [5.825, 8.408, 16.496], [3.655, 2.658, 20.747], [4.236, 9.28, 16.961], [8.998, 3.029, 19.001], [0.092, 8.606, 17.365]]}, "structure_after_r2SCAN": {"cell_angstrom": [10.5, 10.5, 30.0], "elements": "Si O O O O Si Si O O O Si O Si O O Si Si O Si Si O O O O O O O Si O O Si O O O O O O O Si O Si Si O O Si O Si O O O O Si O O O O Si O O O Si O O Si O O Si O O Si Si Si O O O O Hf O O Hf Hf O O O O O Hf O O O O O Hf O O O Hf O O O O O O Hf O O Hf Hf Hf O O O O O Hf O O Hf Hf Hf O O Hf O O Hf O O O O Hf Hf O O Hf O Hf O Hf Hf O Hf Hf O Rb O Rb Rb O O O Ta O O Ta O Ta O Rb Ta O O O O", "tags": "11111010010010001101010101001101001111001001101010010010000111100101101111211121121112111212112221221111212212122111111222222121212211222212222211111111111111111111", "positions_angstrom": [[7.462, 3.406, 13.528], [7.989, 9.229, 12.596], [5.033, 7.814, 12.313], [10.469, 9.539, 11.964], [7.18, 4.433, 12.316], [1.683, 9.349, 6.067], [9.114, 6.941, 9.725], [3.358, 4.165, 8.663], [4.925, 0.256, 5.825], [8.627, 8.411, 10.179], [9.61, 0.079, 6.251], [5.833, 0.377, 8.291], [3.217, 1.921, 11.565], [0.012, 7.313, 8.943], [5.95, 8.423, 5.495], [5.747, 9.278, 8.561], [8.084, 1.794, 10.13], [9.033, 2.994, 13.598], [7.364, 8.308, 6.339], [5.971, 1.173, 12.243], [2.105, 6.207, 7.91], [0.211, 4.31, 12.309], [8.967, 1.576, 6.073], [2.507, 3.306, 11.922], [4.511, 8.769, 7.616], [5.424, 8.695, 10.004], [7.072, 8.589, 7.923], [4.584, 9.181, 6.022], [8.779, 0.385, 10.518], [2.421, 0.556, 12.031], [1.116, 0.447, 8.372], [4.57, 1.945, 12.405], [8.209, 4.13, 6.764], [3.106, 8.949, 5.344], [7.199, 6.973, 13.097], [2.308, 5.914, 12.58], [6.608, 1.639, 10.803], [5.779, 10.136, 12.558], [8.014, 2.541, 6.995], [8.266, 6.064, 8.664], [8.923, 9.491, 11.323], [0.682, 6.831, 7.539], [0.907, 7.991, 6.46], [0.178, 1.59, 12.116], [6.41, 8.6, 13.038], [1.533, 2.036, 8.357], [9.867, 2.976, 12.192], [8.243, 2.182, 8.567], [1.488, 5.051, 10.206], [2.145, 10.183, 7.379], [6.48, 2.259, 6.588], [0.918, 0.291, 11.485], [10.131, 0.107, 7.809], [10.202, 5.732, 6.883], [6.815, 1.914, 13.44], [7.892, 6.78, 6.17], [8.597, 5.654, 7.114], [3.987, 2.076, 7.397], [8.492, 9.428, 5.932], [8.902, 6.123, 11.137], [1.695, 4.73, 11.803], [3.767, 6.506, 10.014], [8.906, 2.963, 10.896], [5.31, 1.259, 7.029], [0.48, 10.253, 5.373], [3.524, 1.861, 9.98], [3.064, 2.584, 8.595], [1.109, 0.016, 9.911], [6.28, 6.258, 10.698], [2.675, 5.5, 9.23], [5.01, 7.29, 10.761], [7.412, 5.975, 11.834], [0.82, 5.535, 17.518], [5.734, 6.563, 16.106], [2.344, 9.316, 22.951], [0.551, 0.155, 21.029], [7.531, 9.479, 19.326], [6.348, 8.833, 14.702], [9.342, 9.316, 22.95], [4.16, 9.359, 19.171], [2.502, 6.848, 20.681], [4.094, 8.99, 24.764], [4.144, 5.478, 21.13], [7.78, 7.263, 17.163], [0.61, 2.708, 20.967], [2.339, 1.343, 22.75], [0.624, 4.132, 19.499], [0.48, 5.482, 21.101], [2.623, 6.794, 15.7], [5.843, 4.064, 22.95], [7.682, 5.463, 21.088], [9.344, 4.068, 22.953], [5.858, 6.862, 20.634], [4.01, 0.18, 20.998], [4.092, 1.297, 24.704], [0.592, 6.549, 24.714], [4.094, 10.429, 23.233], [2.239, 2.843, 19.044], [7.593, 6.548, 24.709], [2.344, 4.068, 22.948], [0.788, 8.017, 20.454], [9.48, 0.223, 19.04], [2.216, 10.348, 19.064], [5.786, 1.577, 20.641], [0.596, 3.738, 24.763], [7.538, 8.012, 20.878], [5.842, 7.843, 24.34], [0.592, 10.431, 23.234], [7.539, 4.149, 19.432], [7.592, 3.738, 24.765], [7.656, 0.195, 21.012], [0.592, 8.991, 24.763], [9.34, 1.344, 22.753], [5.783, 0.19, 19.188], [4.147, 4.149, 19.414], [9.302, 5.663, 19.071], [9.218, 5.997, 15.69], [9.352, 1.615, 20.635], [9.283, 6.859, 20.71], [9.342, 7.844, 24.34], [9.344, 6.595, 22.756], [4.094, 6.548, 24.712], [5.842, 2.592, 24.339], [5.84, 1.343, 22.753], [0.592, 1.298, 24.706], [2.321, 1.486, 20.583], [7.591, 8.989, 24.764], [9.244, 8.238, 19.147], [5.84, 6.591, 22.756], [7.377, 9.761, 17.228], [9.343, 2.592, 24.339], [2.342, 7.845, 24.344], [7.564, 2.693, 20.881], [4.149, 8.054, 20.82], [0.593, 5.183, 23.241], [5.844, 9.314, 22.948], [4.094, 5.181, 23.238], [7.594, 1.296, 24.71], [9.773, 6.917, 17.47], [7.593, 5.18, 23.238], [2.342, 6.595, 22.759], [2.343, 2.592, 24.336], [7.594, 10.43, 23.236], [4.093, 3.738, 24.764], [8.896, 0.186, 14.993], [2.995, 7.606, 18.638], [0.533, 7.265, 13.842], [5.46, 1.768, 16.524], [5.843, 5.418, 19.278], [2.372, 5.313, 19.449], [3.807, 4.687, 17.402], [2.639, 6.162, 17.349], [6.896, 4.136, 14.832], [5.826, 2.919, 19.057], [7.396, 5.58, 16.067], [7.53, 4.358, 17.39], [0.458, 9.473, 19.19], [5.922, 8.152, 18.9], [4.338, 5.379, 14.02], [6.132, 8.46, 16.589], [4.036, 2.691, 20.866], [4.565, 9.352, 17.086], [9.376, 3.076, 19.152], [0.493, 8.585, 17.47]]}, "run_times": ["melt and quench of 2 cells with the learned potential PET-MAD, 64 runs (164 atoms): 2,657 to 6,683 s each on 4 vCPUs (AMD EPYC, Intel Xeon).", "r²SCAN relaxation, 128 runs (164 atoms): 102 to 1,099 s each on 16 vCPUs (AMD EPYC, Intel Xeon).", "HSE06 single point, 4 runs (164 atoms): 450 to 1,037 s each on 16 vCPUs (AMD EPYC, Intel Xeon)."]}